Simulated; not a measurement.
{"formula": "InMoO4", "space_group": "Cmmm", "property": "surface energy and band edges", "of": {"face": "(1 1 1)", "termination": "O, with O at 0.09 Å and InMo at 0.84 Å beneath it as cut"}, "method": {"name": "r²SCAN+U (U = 2.7 eV on Mo) on a slab, with HSE06 for the band edges that are marked so", "program": "dft", "known_error": "Magnets with a gap are untested, and on ten faces of other crystals ionisation energies were on average 0.8 eV too low in r²SCAN and 0.4 eV off in HSE06, and up to 1.7 and 1.1 too low. No slab in those tests had a U."}, "notes": ["Those differ slightly, which adds to the error of any difference between the runs, and can by itself fail a check.", "The slab was started in the crystal's magnetic order, and no other was tried at the face.", "The band edges are the crystal's own, and leave out the face's states in the gap.", "The moments are sizes, for each element's outermost atoms, however deep those lie. Each is within a sphere whose radius is about 0.4 of its atom's shortest bond, so a change in that bond at the face changes the value by that alone.", "The cut breaks 7.4 In–O (2.15 Å) and 7.4 Mo–O (2.03 Å) bonds per nm², for the two new faces together.", "In the slab's middle, the orbitals that have a U started from the crystal's own filling. Near its faces they went on from a thinner slab's, which had started from that too. The free atoms were slightly shaken. The outer ions' other fillings weren't searched, and one may lie lower.", "The slab is bare and stoichiometric. A learned potential (PET-OMat) chose its cut and starting positions, from which r²SCAN+U relaxed it, with its middle held. A reconstruction may have been missed.", "The remaining notes are on the crystal's structure and ground state.", "The gap in r²SCAN+U may be too narrow, but a U on Mo or W can also open a gap in a crystal that is really a metal.", "r²SCAN+U can choose the wrong magnetic order, or give one to a crystal that really has none.", "A U can give moments to a compound with one d electron that really has none, as it does the metal SrVO₃, and VO₂, whose ions really pair."], "caution": "Some of these results are doubtful; see the notes after them.", "structure": {"cell": {"a": 6.645, "b": 6.781, "c": 3.209}, "sites": [["In", "2a", 0, 0, 0], ["Mo", "2c", 0.5, 0, 0.5], ["O", "4h", 0.2156, 0, 0.5], ["O", "4i", 0, 0.3165, 0]], "relaxed_in": "r²SCAN+U (U = 2.7 eV on Mo)", "starting_structure": "a calculated one from the Alexandria database", "slab": {"atoms": 36, "thickness_A": 15.9, "surface_cell": {"a": 4.75, "b": 5.73, "gamma": 89.0}}}, "values": {"surface_energy_J_per_m2": 1.16, "ionisation_energy_eV": 6.0, "electron_affinity_eV": 4.42, "ionisation_energy_hse06_eV": 6.1, "electron_affinity_hse06_eV": 4.15, "gap_at_face_eV": 1.4, "filled_surface_states_above_valence_top_eV": 0.18, "tensile_surface_stress_averaged_over_directions_N_per_m": 1.1, "outer_atoms_move_out_from_slab_middle_A": {"O": -0.12}, "moment_within_spheres_of_topmost_atoms_μB": {"Mo": 0.45}, "their_moment_within_spheres_in_the_crystal_μB": {"Mo": 0.56}}, "ground_state": {"method": "r²SCAN+U", "program": "dft", "energy_above_hull_meV_per_atom": 8, "magnetic_order": "ferromagnetic", "kind_of_order_is_decided_in_this_method": false}, "notes_on_the_results": {"notes": ["In HSE06 the crystal and the slab may have their open shells in different states, so its band edges are less sure.", "The remaining notes are on the crystal's structure and ground state.", "The magnetic order is undecided, since the lowest states are too close to rank with confidence.", "The gap depends on the order: in r²SCAN+U and on the same k-points, another state, with opposed spins and no net moment, has a gap that is 0.22 eV wider.", "A U works against bonds between atoms of Mo or W, and favours moments in their place: in our tests with r²SCAN, it removed the pairs of MoO₂'s measured structure, and took the real La₂Mo₂O₇ from 9 to 67 meV per atom above the hull. Here such atoms have moments and lie near enough to bond, so those moments, the structure and any gap may be false, and the crystal may seem more stable than it is."]}, "run_times": {"this_property": ["The learned potential PET-OMat, first guess at the structure, which DFT may not use (6 atoms): 7 s on 4 vCPUs (AMD EPYC).", "The learned potential PET-OMat, screening and relaxations of candidate slabs, 4 runs (at most 96 atoms): from 43 s (1 face) to 4.1 min (13 faces) on 16 vCPUs, summing to 7.6 min.", "r²SCAN+U relaxation in a fixed cell, 11 runs (spin-polarised): from 14 s (6 atoms, 200 k-points, 5 steps) to 5.9 min (72 atoms, 16 k-points, cell with vacuum, 11 steps) on 16 vCPUs (AMD EPYC), summing to 15 min.", "r²SCAN+U single point, 6 runs (spin-polarised): from 7 s (6 atoms, 168 k-points) to 23 s (12 atoms, 96 k-points) on 4 vCPUs (AMD EPYC), summing to 90 s.", "r²SCAN+U single point, 11 runs (spin-polarised): from 14 s (24 atoms, 9 k-points, cell with vacuum) to 5.1 min (96 atoms, 8 k-points, cell with vacuum) on 16 vCPUs (AMD EPYC), summing to 16 min.", "r²SCAN+U single point (96 atoms, 54 k-points, spin-polarised, cell with vacuum): 11 min on 32 vCPUs (AMD EPYC).", "r²SCAN+U single point with band energies, 3 runs (spin-polarised, cell with vacuum): from 1.8 min (36 atoms, 20 k-points, bands at 38 k-points) to 3.9 min (72 atoms, 25 k-points, bands at 20 k-points) on 16 vCPUs (AMD EPYC), summing to 8.4 min.", "r²SCAN+U single point with band energies (6 atoms, 147 k-points, bands at 1 k-point, spin-polarised): 6 s on 4 vCPUs (AMD EPYC).", "HSE06 single point with band energies (6 atoms, 147 k-points, bands at 4 k-points, spin-polarised): 16 s on 16 vCPUs (AMD EPYC).", "PBEsol+U single point, 2 runs (6 atoms, 45 k-points, spin-polarised): 3 to 5 s each on 4 vCPUs.", "PBEsol+U search for the lowest filling of the orbitals (6 atoms, 45 k-points, spin-polarised, light settings): 4 s on 4 vCPUs (Intel Xeon 6975P-C).", "HSE06 single point with band energies (6 atoms, 147 k-points, bands at 4 k-points, spin-polarised): 60 s on 16 vCPUs (AMD EPYC).", "HSE06 single point, 3 runs (spin-polarised, cell with vacuum): from 9.1 min (24 atoms, 9 k-points) to 42 min (48 atoms, 9 k-points) on 16 vCPUs (AMD EPYC), summing to 91 min.", "Together these used 43 vCPU-hours.", "These runs were for 4 cuts of its faces together."]}}